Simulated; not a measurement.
{"formula": "ScZrTa2C4", "space_group": "I4/mmm", "property": "orbital make-up of the electronic states", "method": {"name": "r²SCAN, with Löwdin's projections of the states", "program": "our DFT code", "known_error": "In our tests on 61 crystals, our DFT code and VASP agreed within 0.05 eV on a centre and 1 point on a share nine times in ten, but another choice of orbitals often changes a share by 10 to 60% of itself, and typically moves a centre by 0.1 eV, or by 0.3 for an early metal's d and 0.7 for a metal's p."}, "notes": ["Our DFT code projects the states on free atoms' orbitals, made orthogonal by Löwdin's method, and our own script averages over energy, so counts and shares are approximate.", "A shell's centre is the mean energy of the middle 80% of its filled states, over all its element's atoms, and its marks are the means around their 10% and 90% points. Its count includes its share of the bonds, so a formally empty shell has one too.", "Energies are from the Fermi level, and states are counted down to −17 eV. A shell may have gaps between its marks, so its centre is a mean and needn't be a level. Weight in a distant band can pull a mark far out, and the centre too.", "Densities of states are of both spins, and are converged to about 5%, except beside narrow peaks and in dips. Those at the Fermi level are averaged over about 0.1 eV, so beside a steep edge they take in its tail.", "The rest of the states lies in shells that aren't named, such as most elements' outer s, or in no orbital, as between the atoms. Most metals' empty p shells aren't projected on, so their neighbours' counts and shares take in part of that weight.", "The d shell of Sc is wide enough to take in part of the neighbours' states, so its weight in the filled states and at the Fermi level can be too high.", "These states are calculated without spin–orbit coupling, which would split Ta 5d."], "structure": {"cell": {"a": 4.558, "c": 9.056}, "sites": [["Sc", "2a", 0, 0, 0], ["Zr", "2b", 0, 0, 0.5], ["Ta", "4d", 0, 0.5, 0.25], ["C", "4c", 0, 0.5, 0], ["C", "4e", 0, 0, 0.2494]], "relaxed_in": "r²SCAN", "starting_structure": "a calculated one from the Alexandria database"}, "values": {"filled_shells": {"Sc 3d": {"electrons_per_atom": 1.9, "centre_eV": null, "lower_mark_eV": null, "upper_mark_eV": -1.6}, "Zr 4d": {"electrons_per_atom": 2.8, "centre_eV": null, "lower_mark_eV": null, "upper_mark_eV": -1.9}, "Ta 5d": {"electrons_per_atom": 3.6, "centre_eV": null, "lower_mark_eV": null, "upper_mark_eV": -1.8}, "C 2p": {"electrons_per_atom": 3.4, "centre_eV": -3.54, "lower_mark_eV": -5.6, "upper_mark_eV": -1.5}}, "states_at_the_fermi_level_per_eV_per_atom": 0.19, "mean_states_per_eV_per_atom_in_ranges_from_the_fermi_level": {"−1.5 to 0 eV": 0.18, "−0.3 to 0 eV": 0.18, "0 to 0.3 eV": 0.21, "0 to 1.5 eV": 0.27}, "shares_at_the_fermi_level_percent": {"C 2p": 41, "Ta 5d": 36, "Zr 4d": 11, "Sc 3d": 7, "the rest": 4}, "states_at_the_fermi_level_per_eV_per_atom_of_its_element": {"Sc 3d": 0.1, "Zr 4d": 0.16, "Ta 5d": 0.27, "C 2p": 0.15}}, "ground_state": {"method": "r²SCAN", "program": "our DFT code", "energy_above_hull_meV_per_atom": 39, "magnetic_order": "none"}, "notes_on_the_results": {"notes": ["Part of Sc 3d lies far down, among the s bands, which pull its lower mark down to −10.0 eV, and can pull its centre too, which comes out at −3.62 eV, so neither is given as a value.", "Part of Zr 4d lies far down, among the s bands, which pull its lower mark down to −10.8 eV, and can pull its centre too, which comes out at −4.34 eV, so neither is given as a value.", "Part of Ta 5d lies far down, among the s bands, which pull its lower mark down to −9.9 eV, and can pull its centre too, which comes out at −4.30 eV, so neither is given as a value.", "Within 1.5 eV of the Fermi level the density of states, per eV and atom and averaged over about 0.1 eV, is highest (0.34) at the upper end of that range. Within 1.5 eV of the Fermi level it is lowest (0.14) at −1.00 eV."]}, "run_times": {"this_property": ["Our DFT code, r²SCAN single point with density of states (8 atoms, 9×9×9 k-mesh, 16×16×16 k-mesh for the density of states): 11 s on 16 vCPUs (AMD EPYC)."]}}